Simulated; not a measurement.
{"formula": "Sr5Cu2O8", "space_group": "I4/mmm", "property": "relaxed structure and formation energy", "method": {"name": "r²SCAN", "program": "dft", "known_error": "On oxides and halides in our tests, it missed measured formation enthalpies by 0.07 eV per atom and volumes by 1% on average. Its competing phases and elements may have used one too. Put on one zero, their energies agreed within 0.13 meV per atom in nine of ten, but about one magnetic run in fifty ended in another state."}, "notes": ["A learned potential took the relaxation's first steps, and DFT finished it. No distortion of lower symmetry was looked for, except any that an order of spins or orbitals brings, so the crystal may be unstable against one.", "The hull is built from a list of measured and predicted phases of these elements, in the same method. Most of those were relaxed by a learned potential and then loosely by DFT, which in a few left the potential's cell as it was.", "In our tests the cohesive energies of 22 transition metals missed by 0.4 eV per atom on average, and a compound carries its elements' errors in proportion.", "A label such as Sr1 counts that element's sites, in the structure's order.", "The formation energy is relative to fcc Sr (ferromagnetic in r²SCAN, unlike the real metal; the moments lower that metal by about 8 meV per Sr atom), fcc Cu and O₂ molecules.", "Our list of phases has no other structure of this formula, so none was compared.", "In our tests on oxides and fluorides of Cu or Ag that is beyond divalent, the gap in r²SCAN was typically 45 to 65% narrower than HSE06's, which may itself be too wide."], "structure": {"cell": {"a": 8.067, "c": 6.519}, "sites": [["Sr", "2a", 0, 0, 0], ["Sr", "8h", 0.2761, 0.2761, 0], ["Cu", "4d", 0, 0.5, 0.25], ["O", "16n", 0, 0.2689, 0.2344]], "relaxed_in": "r²SCAN", "before_relaxation": {"source": "a calculated one, made by putting other elements into a structure from the Materials Project or the Crystallography Open Database and relaxing it with the learned potential PET-OMat", "space_group": "I4/mmm", "cell": {"a": 8.151, "c": 6.604}, "sites": [["Sr", "2a", 0, 0, 0], ["Sr", "8h", 0.2769, 0.2769, 0], ["Cu", "4d", 0, 0.5, 0.25], ["O", "16n", 0, 0.2675, 0.2352]]}}, "values": {"formation_energy_eV_per_atom": -2.266, "energy_above_hull_meV_per_atom": 36, "cohesive_energy_eV_per_atom": 4.9, "band_gap_eV": 0.82, "gap_is_direct": true, "least_direct_gap_eV": 0.82, "density_g_per_cm3": 5.43, "volume_Å3_per_atom": 14.14, "magnetic_order": "none", "dimensions_of_bonding": 3, "is_polar": false, "nearest_neighbours_Å": {"Cu–O": 1.87, "Sr–O": 2.53}, "neighbours": {"Sr1": "8 O at 2.65 Å [SrO₈ cube]", "Sr2": "8 O (4 at 2.53 and 4 at 2.70 Å) [distorted SrO₈ cube]", "Cu": "4 O at 1.87 Å [CuO₄ square]", "O": "1 Cu at 1.87 Å and 5 Sr (2 at 2.53, 1 at 2.65 and 2 at 2.70 Å)"}, "shortest_distances_of_other_pairs_Å": {"Sr–Sr": 3.15, "Cu–Cu": 3.26, "Sr–Cu": 3.3}, "lowest_mixture_of_other_formulas": [{"formula": "Sr4Cu2O7", "space_group": "P2_1/c", "share_of_atoms": 0.867, "formation_energy_eV_per_atom": -2.198, "structure_is_from": "the Materials Project"}, {"formula": "SrO", "space_group": "Fm-3m", "share_of_atoms": 0.133, "formation_energy_eV_per_atom": -2.976, "structure_is_from": "the Materials Project"}], "energy_above_that_mixture_meV_per_atom": 36}, "notes_on_the_results": {"notes": ["Through its 8 O, Sr1 shares faces with 4 Sr, edges with 8 Sr, and corners with 8 Cu. Through its 8 O, Sr2 shares faces with 3 Sr, edges with 6 Sr and 4 Cu, and corners with 8 Sr. Through its 4 O, Cu shares edges with 8 Sr, and corners with 4 Sr.", "No lower state came from starting with parallel or opposed spins.", "The band gap is direct, at the zone-boundary point k = (1, 0, 0). Here k is in the reciprocal axes of the conventional cell."]}, "run_times": {"relaxation_and_ground_state": ["The learned potential PET-MAD, first guess at the structure, which DFT may not use (15 atoms): 12 s on 4 vCPUs (AMD EPYC).", "r²SCAN single point, 5 runs (15 atoms): from 9 s (96 k-points, light settings) to 20 s (96 k-points, spin-polarised, light settings) on 4 vCPUs (AMD EPYC), summing to 68 s.", "r²SCAN relaxation (15 atoms, 96 k-points, 4 steps): 14 s on 4 vCPUs (AMD EPYC).", "r²SCAN single point with band energies, 2 runs (15 atoms, 96 k-points): 10 s (bands at 8 k-points) and 18 s (bands at 59 k-points) on 4 vCPUs (AMD EPYC).", "Together these used 8.1 vCPU-minutes."]}}